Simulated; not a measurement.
{"material": "amorphous SiO₂/largely crystalline HfO₂ with an oxide layer of 50% Gd and 50% Sm, at 3.6×10¹⁴ cations/cm²", "family": "thinner and thicker dipole layers between amorphous silica and largely crystalline hafnia", "design": {"dopant": "Sm", "codopant": "Gd", "share": 50, "cations": 4}, "added_cations_1e14_per_cm2": {"Gd": 1.81, "Sm": 1.81}, "method": "Learned potentials made this structure. NEP89 quenched the two films, and PET-MAD relaxed them, and then, with every mass set to 25 u, melted the middle of the stack at 5000 K, held it at 3200 K for 4.5 ps, cooled it to 1400 K in 9 ps and then to 100 K, and relaxed it. r²SCAN in VASP at 420 eV (PAW, Γ point, dipole correction) then relaxed it for up to 12 steps, towards 0.12 eV/Å. Atoms tagged 0 stayed where the potentials put them, and those tagged 2 moved as one body. A threshold shift is the vacuum step of a blank, which is the same stack with a layer of HfO₂, less this stack's. The learned potential is poor for open 4f shells, so it melted Y in place of Gd, and only the DFT relaxation tells the two apart. There Gd is trivalent, with its 4f electrons held in the core, so their levels are left out of the gap. The learned potential is poor for open 4f shells, so it melted Y in place of Sm, and only the DFT relaxation tells the two apart. There Sm is trivalent, with its 4f electrons held in the core, so their levels are left out of the gap. Our DFT code has no PAW file of Eu, Gd or Yb with 4f in the core, so VASP calculated these cells. The undoped ones are our DFT code's. The blank's layer has as many cations as this one. What HSE06 adds to the blank is taken from a blank with eight. No cell was tested for whether bonds still join the silica to the hafnia.", "check_against_measurements": "At this dose the method failed its check. With La, Al and Y, mean shifts from the blank were 0.165 V off, where predicting no shift gives 0.166, though the three came out in the measured order. From the stack with no layer, which wasn't the check's zero, they were 0.05 V off. The measured values were interpolated or scaled from other doses, and the other elements and quantities are unchecked at this one. Measured with Gd alone, in other stacks: about −0.35 V from a cap of unknown dose, though +0.11 V without the gate's silicon overlayer (Caraveo-Frescas et al., Applied Physics Letters, 2012). No measured shift was compared for Sm.", "limits": "There is no silicon channel, gate metal or fixed charge, and the layer was put at the interface by hand. The potentials have no explicit long-range electrostatics. PET-MAD's energies favour large dipoles more than r²SCAN's do, so it probably exaggerates differences between layers. The slab's free faces can set its gap. The melt's height is fixed by an assumed volume for each oxide, which the added thickness mostly repeats.", "note": "This is one small glass. Its step scatters from glass to glass by 0.6 to 1.2 V, depending on the layer, so only the mean of many is a prediction. A state's shares are of its weight inside VASP's PAW spheres, and another division would give other shares.", "caution": "Some of these results are doubtful; see the notes after them.", "zero_of_the_shifts": "The blank only adds HfO₂ to HfO₂, which should shift nothing, yet its vacuum step lies 0.21 ± 0.05 V from that of the stack with no layer, for an unknown cause. So the zero of these shifts is unsure by about that much, and those from the blank were mostly more negative than the measured ones.", "threshold_shift_of_all_cells_V": {"mean": -0.301, "standard_error": 0.076, "cells": 128, "mean_from_the_stack_with_no_layer": -0.088}, "r2SCAN": {"vacuum_step_hafnia_less_silica_eV": -0.888, "slab_gap_eV": 3.996, "highest_filled_state_shares": {"O": 0.87, "Si": 0.0, "Hf": 0.12, "Gd": 0.0, "Sm": 0.01}, "lowest_empty_state_shares": {"O": 0.12, "Si": 0.0, "Hf": 0.88, "Gd": 0.0, "Sm": 0.0}, "threshold_shift_V": -0.195, "largest_force_left_eV_per_angstrom": 0.228, "dopants": {"Gd": {"effective_coordination_number": 5.36, "oxygen_bond_angstrom": 2.306, "share_of_its_oxygens_on_Si": 0.64, "share_of_its_oxygens_on_Hf": 0.36}, "Sm": {"effective_coordination_number": 6.61, "oxygen_bond_angstrom": 2.42, "share_of_its_oxygens_on_Si": 0.4, "share_of_its_oxygens_on_Hf": 0.8}}, "Si_O_Si_bridges": 43, "oxygens_on_one_Si": 10, "O_O_bonds": 0}, "structure_from_the_learned_potentials": {"cell_angstrom": [10.5, 10.5, 28.0], "elements": "O O Si Si Si Si O Si O O O Si O O O O O O O O Si Si Si Si O O O O O O O Si O O O O O O Si O Si O O O Si Si Si Si O O Si Si Si O O O Si O O O O O O Si Si Si O O O O O O Hf O O O Hf O Hf O O Hf Hf O Hf O O O O Hf O Hf Hf O O O O O O O O O O O O O O O O Hf O O Hf Hf O Hf O O O O Hf Hf Hf O Hf Hf Hf Hf O O O O O O Hf O O O O Hf Hf O O Hf O O Gd O O O O Gd Sm Sm", "tags": "0100001111100111010100100100001000100110110110111110111110110001001100001121112222212221222111221122212121111112122221121212122112112221121121211111111111", "positions_angstrom": [[1.488, 1.186, 7.017], [3.705, 1.508, 9.93], [5.208, 3.607, 6.361], [2.001, 6.512, 8.582], [0.108, 1.765, 7.712], [2.524, 10.424, 6.791], [10.426, 3.582, 11.257], [8.493, 1.627, 12.986], [2.96, 3.925, 10.911], [4.156, 1.616, 16.799], [7.214, 2.308, 12.228], [10.142, 4.735, 8.012], [2.964, 9.984, 8.31], [9.434, 8.658, 10.788], [4.649, 9.557, 10.287], [7.984, 0.345, 13.836], [0.076, 7.246, 5.218], [8.855, 7.182, 13.042], [6.92, 10.474, 6.23], [10.49, 8.534, 15.57], [5.449, 0.636, 6.564], [6.545, 5.991, 6.503], [3.34, 5.506, 10.907], [3.738, 6.014, 6.226], [5.057, 3.62, 7.978], [6.436, 3.683, 10.069], [7.717, 6.801, 5.747], [5.443, 2.107, 5.884], [2.614, 6.814, 5.394], [1.752, 9.341, 5.86], [2.418, 6.645, 10.123], [5.653, 4.68, 9.041], [9.348, 0.839, 7.202], [1.266, 7.563, 7.586], [6.881, 7.939, 10.47], [9.539, 5.99, 7.191], [3.376, 6.123, 7.811], [2.835, 7.665, 14.549], [9.466, 4.759, 10.769], [9.103, 8.836, 6.333], [5.935, 9.209, 11.189], [0.119, 1.692, 9.35], [10.342, 3.314, 7.231], [9.603, 1.215, 11.863], [6.781, 3.749, 11.658], [9.23, 7.217, 6.147], [3.168, 2.308, 11.26], [7.322, 0.042, 15.293], [4.77, 5.585, 10.112], [9.1, 4.482, 9.222], [0.204, 2.01, 10.962], [4.172, 0.146, 9.189], [2.098, 6.786, 13.381], [8.099, 4.796, 11.652], [10.144, 6.195, 10.935], [0.935, 7.692, 12.597], [9.967, 7.502, 11.886], [7.96, 9.428, 8.427], [1.674, 1.694, 11.504], [7.19, 10.247, 10.867], [6.523, 4.466, 5.935], [3.907, 4.44, 5.798], [3.986, 0.092, 6.044], [8.041, 9.095, 10.036], [1.427, 7.761, 5.969], [8.323, 10.082, 7.0], [5.808, 4.59, 12.589], [3.255, 6.157, 12.399], [5.176, 6.732, 6.036], [1.083, 5.178, 8.622], [6.45, 5.825, 8.154], [5.37, 0.556, 8.183], [8.461, 3.276, 15.908], [10.236, 4.284, 15.796], [7.491, 4.298, 20.96], [9.008, 2.65, 14.12], [7.465, 1.552, 18.6], [9.204, 5.617, 19.187], [7.492, 8.079, 22.339], [0.497, 6.832, 20.758], [3.992, 4.303, 20.97], [5.742, 5.414, 21.243], [3.99, 8.082, 22.345], [7.885, 8.666, 18.564], [5.742, 0.17, 21.252], [0.492, 4.302, 20.969], [9.241, 1.533, 22.732], [5.77, 5.717, 19.187], [2.241, 1.538, 22.739], [3.991, 2.834, 22.363], [5.742, 1.535, 22.729], [0.416, 6.547, 18.582], [7.54, 6.784, 18.54], [1.401, 3.068, 17.472], [2.242, 9.23, 22.776], [2.242, 3.982, 22.782], [3.908, 5.002, 16.663], [4.107, 2.048, 12.516], [9.238, 3.978, 22.781], [0.494, 9.556, 20.959], [3.984, 1.584, 20.776], [2.317, 1.028, 18.763], [2.24, 6.787, 22.723], [6.005, 6.828, 17.042], [7.49, 1.58, 20.774], [9.013, 2.809, 17.968], [1.305, 5.594, 14.159], [6.29, 3.283, 15.36], [7.829, 9.14, 15.869], [5.828, 5.24, 15.752], [2.498, 2.663, 15.07], [3.98, 6.832, 20.759], [9.372, 9.192, 17.291], [0.494, 8.08, 22.344], [5.744, 9.226, 22.771], [2.242, 0.176, 21.257], [7.492, 9.553, 20.953], [1.299, 6.289, 16.725], [2.777, 10.02, 15.733], [3.99, 9.557, 20.959], [2.202, 1.245, 16.508], [0.492, 2.833, 22.364], [4.402, 1.782, 18.72], [9.243, 6.783, 22.711], [0.242, 1.786, 18.613], [9.242, 5.414, 21.243], [2.241, 5.42, 21.248], [4.048, 6.262, 18.281], [5.743, 0.377, 19.072], [5.745, 3.98, 22.782], [6.022, 2.91, 18.546], [0.281, 0.539, 17.018], [5.74, 6.786, 22.71], [0.493, 1.585, 20.777], [7.492, 2.831, 22.36], [2.245, 5.673, 19.11], [0.717, 8.479, 18.164], [9.24, 9.223, 22.769], [9.229, 7.062, 17.245], [1.815, 8.354, 16.302], [9.243, 0.17, 21.252], [5.63, 8.648, 12.638], [7.49, 6.826, 20.755], [1.718, 4.381, 15.909], [9.218, 0.4, 19.092], [5.708, 0.011, 15.066], [6.657, 6.632, 12.502], [5.626, 6.62, 14.414], [7.864, 5.215, 15.794], [3.63, 7.932, 17.31], [7.71, 1.162, 16.476], [4.714, 1.998, 14.552], [4.898, 8.444, 15.404], [9.707, 6.439, 15.162]]}, "structure_after_r2SCAN": {"cell_angstrom": [10.5, 10.5, 28.0], "elements": "O O Si Si Si Si O Si O O O Si O O O O O O O O Si Si Si Si O O O O O O O Si O O O O O O Si O Si O O O Si Si Si Si O O Si Si Si O O O Si O O O O O O Si Si Si O O O O O O Hf O O O Hf O Hf O O Hf Hf O Hf O O O O Hf O Hf Hf O O O O O O O O O O O O O O O O Hf O O Hf Hf O Hf O O O O Hf Hf Hf O Hf Hf Hf Hf O O O O O O Hf O O O O Hf Hf O O Hf O O Gd O O O O Gd Sm Sm", "tags": "0100001111100111010100100100001000100110110110111110111110110001001100001121112222212221222111221122212121111112122221121212122112112221121121211111111111", "positions_angstrom": [[1.488, 1.186, 7.017], [3.654, 1.566, 9.785], [5.208, 3.607, 6.361], [2.001, 6.512, 8.582], [0.108, 1.765, 7.712], [2.524, 10.424, 6.791], [10.527, 3.742, 11.185], [8.664, 1.838, 12.978], [3.027, 4.015, 10.858], [4.336, 2.092, 16.5], [7.255, 2.351, 12.285], [10.142, 4.735, 8.012], [2.964, 9.984, 8.31], [9.466, 8.803, 10.66], [4.637, 9.645, 10.363], [8.338, 0.49, 13.777], [0.076, 7.246, 5.218], [8.836, 7.357, 12.858], [6.92, 10.474, 6.23], [10.594, 9.079, 15.32], [5.449, 0.636, 6.564], [6.545, 5.991, 6.503], [3.403, 5.59, 10.883], [3.738, 6.014, 6.226], [5.057, 3.62, 7.978], [6.432, 3.665, 10.052], [7.717, 6.801, 5.747], [5.443, 2.107, 5.884], [2.614, 6.814, 5.394], [1.752, 9.341, 5.86], [2.435, 6.683, 10.104], [5.653, 4.68, 9.041], [9.348, 0.839, 7.202], [1.266, 7.563, 7.586], [6.861, 8.056, 10.482], [9.539, 5.99, 7.191], [3.376, 6.123, 7.811], [2.905, 8.057, 14.294], [9.462, 4.846, 10.736], [9.103, 8.836, 6.333], [5.954, 9.332, 11.236], [0.173, 1.755, 9.334], [10.342, 3.314, 7.231], [9.669, 1.407, 11.782], [6.785, 3.738, 11.631], [9.23, 7.217, 6.147], [3.229, 2.379, 11.138], [7.487, 0.317, 15.136], [4.846, 5.651, 10.113], [9.077, 4.507, 9.207], [0.292, 2.16, 10.913], [4.172, 0.146, 9.189], [2.19, 7.095, 13.198], [8.085, 4.817, 11.622], [10.092, 6.31, 10.826], [0.973, 7.9, 12.375], [9.982, 7.654, 11.735], [7.96, 9.428, 8.427], [1.741, 1.814, 11.479], [7.191, 10.361, 10.848], [6.523, 4.466, 5.935], [3.907, 4.44, 5.798], [3.986, 0.092, 6.044], [8.024, 9.192, 10.023], [1.427, 7.761, 5.969], [8.323, 10.082, 7.0], [5.746, 4.511, 12.561], [3.397, 6.371, 12.317], [5.176, 6.732, 6.036], [1.083, 5.178, 8.622], [6.45, 5.825, 8.154], [5.37, 0.556, 8.183], [8.672, 3.709, 15.867], [10.34, 4.736, 15.597], [7.691, 4.78, 20.665], [9.118, 2.943, 14.047], [7.651, 1.909, 18.374], [9.439, 6.11, 18.927], [7.692, 8.56, 22.044], [0.697, 7.314, 20.462], [4.192, 4.785, 20.674], [5.942, 5.896, 20.948], [4.19, 8.563, 22.05], [8.048, 9.147, 18.311], [5.942, 0.652, 20.956], [0.692, 4.784, 20.674], [9.441, 2.015, 22.437], [5.962, 6.105, 18.894], [2.441, 2.019, 22.444], [4.191, 3.315, 22.068], [5.942, 2.017, 22.434], [0.599, 7.116, 18.336], [7.742, 7.23, 18.239], [1.553, 3.523, 17.2], [2.442, 9.712, 22.481], [2.442, 4.464, 22.487], [4.02, 5.475, 16.637], [4.26, 2.07, 12.29], [9.438, 4.46, 22.486], [0.694, 10.038, 20.664], [4.184, 2.066, 20.481], [2.53, 1.504, 18.472], [2.44, 7.269, 22.428], [6.029, 7.449, 16.937], [7.69, 2.062, 20.479], [9.203, 3.188, 17.777], [1.403, 5.918, 13.968], [6.628, 3.772, 15.253], [7.791, 9.334, 15.667], [6.007, 5.545, 16.012], [2.729, 3.254, 14.822], [4.18, 7.314, 20.464], [9.516, 9.717, 17.059], [0.694, 8.562, 22.049], [5.944, 9.708, 22.476], [2.442, 0.658, 20.962], [7.692, 10.034, 20.658], [1.394, 6.798, 16.452], [2.906, 10.525, 15.4], [4.19, 10.039, 20.664], [2.392, 1.753, 16.16], [0.692, 3.315, 22.069], [4.588, 2.252, 18.411], [9.443, 7.265, 22.416], [0.479, 2.208, 18.339], [9.442, 5.895, 20.948], [2.441, 5.902, 20.953], [4.216, 6.885, 18.155], [5.907, 0.841, 18.808], [5.945, 4.461, 22.487], [6.255, 3.309, 18.153], [0.495, 1.034, 16.73], [5.94, 7.268, 22.415], [0.693, 2.067, 20.482], [7.692, 3.313, 22.065], [2.406, 6.216, 18.859], [0.877, 9.043, 17.882], [9.44, 9.705, 22.474], [9.446, 7.643, 17.084], [1.949, 8.894, 16.003], [9.443, 0.652, 20.957], [5.686, 8.767, 12.695], [7.69, 7.308, 20.46], [1.869, 4.883, 15.735], [9.449, 0.831, 18.839], [5.914, 0.521, 14.805], [6.612, 6.633, 12.429], [5.915, 6.683, 14.445], [7.985, 5.621, 16.41], [3.665, 8.448, 17.081], [8.004, 1.348, 16.348], [4.994, 2.55, 14.243], [5.158, 8.808, 15.17], [9.774, 6.928, 15.016]]}, "notes_on_the_results": {"known_limit": "Where our DFT code holds a lanthanide's 4f shell in the core, it uses pslibrary's PAW files with an added f projector. That projector was set by agreement with VASP, so a repeat in VASP isn't wholly independent. "}, "run_times": ["melt and quench of 2 cells with the learned potential PET-MAD, 64 runs (154 atoms): 2,703 to 4,880 s each on 4 vCPUs (AMD EPYC).", "r²SCAN relaxation in VASP, 128 runs (154 atoms): 825 to 3,685 s each on 16 vCPUs (AMD EPYC, Intel Xeon).", "HSE06 single point in VASP, 4 runs (154 atoms): 1,452 to 1,565 s each on 16 vCPUs (AMD EPYC)."]}